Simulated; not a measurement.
{"formula": "Fe2TaTe3", "space_group": "P2_1/m", "property": "relaxed structure and formation energy", "method": {"name": "r²SCAN+rVV10", "program": "dft", "known_error": "On layered crystals in our tests, it missed measured formation enthalpies by 0.08 eV per atom and volumes by 1.9% on average. Its competing phases and elements may have used any of our builds. Put on one zero, their energies agreed within 0.13 meV per atom in nine of ten, but about one magnetic run in fifty ended in another state."}, "notes": ["A learned potential took the relaxation's first steps, and DFT finished it. No distortion of lower symmetry was looked for, except any that an order of spins or orbitals brings, so the crystal may be unstable against one.", "The values with spin–orbit coupling rest on a further run, with no atom moved and the spins started along c. All the others leave it out.", "The hull is built from a list of measured and predicted phases of these elements, in the same method. Most of those were relaxed by a learned potential and then loosely by DFT, which in a few left the potential's cell as it was.", "In our tests the cohesive energies of 22 transition metals missed by 0.4 eV per atom on average, and a compound carries its elements' errors in proportion.", "The states at the Fermi level are averaged over about 0.1 eV.", "A label such as Fe1 counts that element's sites, in the structure's order.", "The formation energy is relative to ferromagnetic bcc Fe, bcc Ta and trigonal Te.", "Our list of phases has no other structure of this formula, so none was compared.", "r²SCAN+rVV10 can give a metal moments that are too large, or that the real one lacks, and can choose the wrong order.", "r²SCAN puts the magnetic metals Cr, Fe and Co too low in energy beside many of their compounds, so this crystal's energy above the hull may be too high."], "caution": "Some of these results are doubtful; see the notes after them.", "values": {"formation_energy_eV_per_atom": -0.234, "energy_above_hull_meV_per_atom": 21, "cohesive_energy_eV_per_atom": 4.52, "band_gap_eV": 0.0, "states_at_fermi_level_per_eV_per_atom": 0.2, "unenhanced_sommerfeld_coefficient_mJ_per_K2_per_mol_of_atoms": 0.48, "density_g_per_cm3": 7.83, "volume_Å3_per_atom": 23.86, "magnetic_order": "ferrimagnetic", "kind_of_order_is_decided_in_this_method": false, "net_moment_μB_per_formula_unit": 4.75, "formation_energy_with_spin_orbit_eV_per_atom": -0.228, "band_gap_with_spin_orbit_eV": 0.0, "states_at_fermi_level_with_spin_orbit_per_eV_per_atom": 0.21, "dimensions_of_bonding": 2, "is_polar": false, "nearest_neighbours_Å": {"Fe–Fe": 2.37, "Fe–Te": 2.63, "Ta–Te": 2.74}, "neighbours": {"Fe1": "2 Fe at 2.37 Å (102° apart), 4 Te (3 at 2.65 and 1 at 2.75 Å) and 3 Ta (1 at 2.75 and 2 at 2.88 Å)", "Fe2": "4 Te (1 at 2.63 and 3 at 2.64 Å), 2 Fe at 2.66 Å and 2 Ta at 2.82 Å", "Ta": "5 Te (1 at 2.74, 2 at 2.80 and 2 at 2.88 Å) and 5 Fe (1 at 2.75, 2 at 2.82 and 2 at 2.88 Å)", "Te1": "3 Fe at 2.64 Å and 1 Ta at 2.74 Å", "Te2": "3 Fe (2 at 2.65 and 1 at 2.75 Å) and 2 Ta at 2.88 Å", "Te3": "2 Fe at 2.63 and 2.65 Å and 2 Ta at 2.80 Å"}, "shortest_distances_of_other_pairs_Å": {"Ta–Ta": 3.68}, "lowest_mixture_of_other_formulas": [{"formula": "FeTaTe3", "space_group": "P2_1/m", "share_of_atoms": 0.833, "formation_energy_eV_per_atom": -0.307}, {"formula": "Fe", "share_of_atoms": 0.167}], "energy_above_that_mixture_meV_per_atom": 21}, "structure": {"cell": {"a": 7.886, "b": 3.675, "c": 10.382, "beta": 107.92}, "sites": [["Fe", "2e", 0.0353, 0.25, 0.4408], ["Fe", "2e", 0.5908, 0.25, 0.0869], ["Ta", "2e", 0.2351, 0.25, 0.7098], ["Te", "2e", 0.5962, 0.25, 0.834], ["Te", "2e", 0.7116, 0.25, 0.4883], ["Te", "2e", 0.9409, 0.25, 0.173]], "relaxed_in": "r²SCAN+rVV10", "before_relaxation": {"source": "a guess, made by putting other elements into another crystal's structure, and relaxing or resizing it with learned potentials", "space_group": "P2_1/m", "cell": {"a": 8.366, "b": 3.672, "c": 10.88, "beta": 111.71}, "sites": [["Fe", "2e", 0.0283, 0.25, 0.4424], ["Fe", "2e", 0.587, 0.25, 0.0866], ["Ta", "2e", 0.2396, 0.25, 0.713], ["Te", "2e", 0.591, 0.25, 0.8414], ["Te", "2e", 0.7229, 0.25, 0.4786], ["Te", "2e", 0.9294, 0.25, 0.1836]]}}, "notes_on_the_results": {"notes": ["Through its 4 Te, Fe1 shares edges with 2 Fe and 3 Ta, and corners with 3 Fe (Fe–Te–Fe 88 to 106°) and 2 Ta. Through its 4 Te, Fe2 shares edges with 2 Fe and 2 Ta, and corners with 3 Fe (Fe–Te–Fe 88 to 106°) and 1 Ta. Through its 5 Te, Ta shares edges with 5 Fe and 2 Ta, and corners with 3 Fe.", "The strongest bonds, judged by their lengths, form layers, and the shortest contact between those is Te–Te at 3.88 Å.", "The magnetic order is undecided, since the lowest states are too close to rank with confidence.", "Its electrons could fill whole bands, but these overlap the next by at least 0.71 eV."]}, "run_times": {"relaxation_and_ground_state": ["The learned potential PET-OMat, first guess at the structure, which DFT may not use (12 atoms): 9 s on 4 vCPUs (AMD EPYC).", "r²SCAN+rVV10 single point (12 atoms, 40 k-points, spin-polarised): 72 s on 4 vCPUs (AMD EPYC).", "r²SCAN+rVV10 single point, 2 runs (12 atoms, spin-polarised, light settings): 30 s (160 k-points) and 47 s (144 k-points) on 16 vCPUs (AMD EPYC).", "r²SCAN+rVV10 relaxation, 10 runs (spin-polarised): from 31 s (12 atoms, 120 k-points, 2 steps) to 2.0 min (12 atoms, 120 k-points, 10 steps) on 16 vCPUs (AMD EPYC), summing to 12 min.", "r²SCAN+rVV10 single point, 37 runs (light settings): from 13 s (12 atoms, 160 k-points) to 54 s (24 atoms, 100 k-points, spin-polarised) on 16 vCPUs, summing to 16 min.", "r²SCAN+rVV10 single point with band energies (12 atoms, 336 k-points, bands at 251 k-points, spin-polarised): 70 s on 16 vCPUs (AMD EPYC).", "r²SCAN+rVV10 single point with density of states (12 atoms, 70 k-points, 560-point k-mesh for the density of states, spin-polarised): 29 s on 16 vCPUs (AMD EPYC).", "r²SCAN+rVV10+SOC single point with density of states (12 atoms, 70 k-points, 560-point k-mesh for the density of states): 7.2 min on 16 vCPUs (AMD EPYC).", "Together these used 10 vCPU-hours."]}}